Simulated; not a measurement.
{"formula": "Ba2ScPuO6", "space_group": "Fm-3m", "property": "effective masses", "method": {"name": "r²SCAN without spin–orbit coupling or phonons, as the bare bands' conductivity masses, averaged over each edge's carriers at 300 K", "program": "The DFT code and BoltzTraP2 26.3.1"}, "notes": ["The distance to the next band is the least at one k-point, among the states within 0.1 eV of the edge.", "The masses are averaged over magnetic domains.", "A density-of-states mass is that of one band with both spins which would hold as many carriers.", "The moments are held in their order, which a real crystal may have lost at 300 K. Another order, even of nearly the same energy, can halve or double a heavy mass.", "In reality an actinide's 5f bands are much changed by spin–orbit coupling and by correlation, which are left out, so the figures for any edge that is made of them are only a rough guide.", "The remaining notes are on the crystal's structure and ground state.", "A partly filled 5f shell has several states in r²SCAN, and a calculation can end in one that is up to 0.1 eV per atom above the lowest, with another gap and another ranking of the magnetic orders.", "r²SCAN puts the filled 5f levels of plutonium too high and the empty ones too low, so the real gap may be much wider than r²SCAN's, as it was by 1.5 to 2 eV in our tests of three dioxides.", "r²SCAN can choose the wrong magnetic order, or give one to a crystal that really has none."], "caution": "Some of these results are doubtful; see the notes after them.", "structure": {"cell": {"a": 8.469}, "sites": [["Ba", "8c", 0.25, 0.25, 0.25], ["Sc", "4a", 0, 0, 0], ["Pu", "4b", 0.5, 0.5, 0.5], ["O", "24e", 0.2487, 0, 0]], "relaxed_in": "r²SCAN", "starting_structure": "a calculated one from the Alexandria database"}, "values": {"electron_mass_mₑ": 9.2, "electron_density_of_states_mass_mₑ": 11, "effective_density_of_conduction_states_at_300_K_per_cm3": 9.1e+20, "conduction_bottom_at": "L", "distance_to_the_next_conduction_band_of_its_spin_eV": 0.58, "distance_to_the_conduction_bottom_of_the_other_spin_eV": 0.89, "hole_mass_mₑ": 4.9, "hole_density_of_states_mass_mₑ": 5.9, "effective_density_of_valence_states_at_300_K_per_cm3": 3.6e+20, "valence_top_at": "L", "distance_to_the_next_valence_band_of_its_spin_eV": 0.03, "distance_to_the_valence_top_of_the_other_spin_eV": 1.26}, "ground_state": {"method": "r²SCAN", "program": "dft", "energy_above_hull_meV_per_atom": 0, "magnetic_order": "ferromagnetic", "kind_of_order_is_decided_in_this_method": false}, "notes_on_the_results": {"notes": ["The gap of these bands, 0.90 eV, is well under HSE06's, 2.70, so their edges may be other states than the real ones, or have other shapes.", "The remaining notes are on the crystal's structure and ground state.", "The ground state's moments on plutonium are the spins alone, without the orbital moments that spin–orbit coupling brings. The real moments on plutonium, and their order, may be quite different, or they may vanish.", "The magnetic order is undecided, since the lowest states are too close to rank with confidence."], "on_the_method": {"known_error": "We have no test on magnets or on bands as narrow as its electrons' and holes', whose masses depend strongly on the functional, and whose real carriers often hop as small polarons."}}, "run_times": {"this_property": ["r²SCAN single point with band energies, 4 runs (10 atoms, 7×7×7 k-mesh, spin-polarised): from 15 s (bands at 44 k-points) to 49 s (bands at 226 k-points) on 16 vCPUs (Intel Xeon), summing to 2.1 min.", "BoltzTraP2, band interpolation and Boltzmann transport (10 atoms, 4 bands, 242 irreducible k-points): 4 s on 4 vCPUs (AMD EPYC).", "Together these used 34 vCPU-minutes."]}}